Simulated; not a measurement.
{"formula": "KNiF3", "space_group": "Pm-3m", "property": "the elastic constants, and the bulk, shear and Young's moduli", "method": {"name": "small strains, starting from the crystal as relaxed in rVV10", "program": "VASP 6.6.1", "run_in": "rVV10", "as_run": ["VASP strained the relaxed crystal, in rVV10."], "in_general": "The cell is strained slightly along each independent direction, its atoms are relaxed, and the elastic constants are read from the stresses, in the ground state's own method and magnetic order. The moduli are Hill's means for a dense polycrystal at 0 K. They say how a perfect crystal gives at first, and nothing of when it yields or breaks. Our DFT code, VASP or ABINIT gives the forces and stresses, and our own scripts fit the constants to them. Outside our DFT code they also relax the atoms, and they correct VASP's stress for its cutoff."}, "notes": ["VASP strained the relaxed crystal, in rVV10."], "values": {"bulk_modulus_in_GPa": 84, "shear_modulus_in_GPa": 41, "Young's_modulus_in_GPa": 106}, "structure": {"cell": {"a": 4.037}, "sites": [["K", "1a", 0, 0, 0], ["Ni", "1b", 0.5, 0.5, 0.5], ["F", "3c", 0, 0.5, 0.5]], "relaxed_in": "rVV10", "starting_structure": "a measured one from the Crystallography Open Database"}, "notes_on_the_results": {"notes": ["Elastic constants in GPa (atoms relaxed under strains of about 1%): C₁₁ = 159, C₁₂ = 46.4, C₄₄ = 33.5.", "A polycrystal, by Hill's mean: bulk modulus 83.8 GPa, shear modulus 41.2 GPa, Young's modulus 106 GPa, Poisson's ratio 0.29."]}, "run_times": {"this_calculation": ["The learned potential PET-OMat, finite-difference Hessian to precondition DFT's relaxation, 3 runs (10 atoms): 1 s each on 4 vCPUs (AMD EPYC), summing to 3 s.", "VASP, rVV10 relaxation in a fixed cell for the elastic constants, 3 runs (10 atoms, 5×5×5 k-mesh, spin-polarised, 1 step): 74 s to 1.9 min each on 16 vCPUs (Intel Xeon), summing to 5.1 min.", "Together these used 81 vCPU-minutes."]}}